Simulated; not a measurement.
{"formula": "NdPt5", "space_group": "P6/mmm", "property": "orbital make-up of the electronic states", "method": {"name": "r²SCAN, with Löwdin's projections of the states", "program": "our DFT code", "known_error": "In our tests on 61 crystals, our DFT code and VASP agreed within 0.05 eV on a centre and 1 point on a share nine times in ten, but another choice of orbitals often changes a share by 10 to 60% of itself, and typically moves a centre by 0.1 eV, or by 0.3 for an early metal's d and 0.7 for a metal's p."}, "notes": ["Our DFT code projects the states on free atoms' orbitals, made orthogonal by Löwdin's method, and our own script averages over energy, so counts and shares are approximate.", "A shell's centre is the mean energy of the middle 80% of its filled states, over all its element's atoms, and its marks are the means around their 10% and 90% points. Its count includes its share of the bonds, so a formally empty shell has one too.", "Energies are from the Fermi level, and states are counted down to −12 eV, or −17 for Nd 5d. A shell may have gaps between its marks, so its centre is a mean and needn't be a level. Weight in a distant band can pull a mark far out, and the centre too.", "Densities of states are of both spins, and are converged to about 5%, except beside narrow peaks and in dips. Those at the Fermi level are averaged over about 0.1 eV, so beside a steep edge they take in its tail.", "The rest of the states lies in shells that aren't named, such as most elements' outer s, or in no orbital, as between the atoms. Most metals' empty p shells aren't projected on, so their neighbours' counts and shares take in part of that weight.", "The d shell of Nd is wide enough to take in part of the neighbours' states, so its weight in the filled states and at the Fermi level can be too high.", "These states are calculated without spin–orbit coupling, which would split Pt 5d.", "The remaining notes are on the crystal's structure and ground state.", "Nd is calculated as trivalent, with its 4f electrons held in the core, so their moment and levels are left out. Its PAW file is pslibrary's, regenerated with an added f projector that was set by agreement with VASP.", "The ground state's values with spin–orbit coupling are our DFT code's without it, plus the changes that VASP finds in r²SCAN, since our DFT code can't add it with our PAW files that hold 4f electrons in the core."], "structure": {"cell": {"a": 5.375, "c": 4.415}, "sites": [["Nd", "1a", 0, 0, 0], ["Pt", "2c", "1/3", "2/3", 0], ["Pt", "3g", 0.5, 0, 0.5]], "relaxed_in": "r²SCAN", "starting_structure": "a measured one from the Crystallography Open Database"}, "values": {"filled_shells": {"Nd 5d": {"electrons_per_atom": 2.0, "centre_eV": -3.33, "lower_mark_eV": -6.1, "upper_mark_eV": -1.0}, "Pt 5d": {"electrons_per_atom": 8.9, "centre_eV": -3.41, "lower_mark_eV": -5.9, "upper_mark_eV": -1.1}}, "states_at_the_fermi_level_per_eV_per_atom": 0.65, "mean_states_per_eV_per_atom_in_ranges_from_the_fermi_level": {"−1.5 to 0 eV": 0.92, "−0.3 to 0 eV": 0.63, "0 to 0.3 eV": 0.68, "0 to 1.5 eV": 0.45}, "shares_at_the_fermi_level_percent": {"Pt 5d": 79, "Nd 5d": 6, "the rest": 15}, "states_at_the_fermi_level_per_eV_per_atom_of_its_element": {"Nd 5d": 0.26, "Pt 5d": 0.62}}, "ground_state": {"method": "r²SCAN", "program": "our DFT code", "energy_above_hull_meV_per_atom": 0, "magnetic_order_without_4f_moments": "none"}, "notes_on_the_results": {"notes": ["Within 1.5 eV of the Fermi level the density of states, per eV and atom and averaged over about 0.1 eV, is highest (1.81) at the lower end of that range. Within 1.5 eV of the Fermi level it is lowest (0.22) at +0.85 eV."]}, "run_times": {"this_property": ["Our DFT code, r²SCAN single point with density of states (6 atoms, 8×8×8 k-mesh, 2,940-point k-mesh for the density of states): 63 s on 4 vCPUs (Intel Xeon)."]}}